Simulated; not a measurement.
{"formula": "TiTaNb2", "space_group": "P4/mmm", "property": "optical response and colour of a metal", "method": {"name": "r²SCAN", "program": "dft", "known_error": "In our tests on 21 metals, its reflectance near 633 nm missed the measured one by 4 percentage points in the median, but by 19 to 28 in copper, TiN and AuAl₂, and in an earlier test by 38 in VN."}, "notes": ["The spectrum is that of independent particles, without local fields or spin–orbit coupling. The free electrons' damping isn't calculated, but taken as 0.1 eV. The transitions between bands are smeared by 0.1 eV, and their lifetimes, which would smooth peaks and dips, are left out.", "A reflectance is a flat surface's at normal incidence, and the colour is that of its mirror reflection in daylight. They and ε are means over polarisations. The film is free-standing and has that mean ε, and the sunlight is AM1.5G. The sphere is far smaller than the wavelength, and a value for a range is a mean over photon energy. The dip is the lowest clear local minimum from 390 to 750 nm, and its place is only rough.", "These are the figures of the magnetic order that is given, and can change much with that order. The plasma energy and colour can be far off if the moments are false.", "The lowest plasmon is taken as the first energy at which ε₁ rises through zero with an ε₂ under 2, or under 5 if that zero is sharp. The strongest peak of energy loss can lie far higher. Over 8 eV ε₁ often grazes zero, so the plasmon can be many eV wide, and another zero could have counted. Its energy hasn't been tested against measurement."], "caution": "The crystal's structure or ground state is in some doubt; see the notes after the results.", "values": {"unscreened_plasma_energy_of_free_electrons_eV": 6.82, "least_unscreened_plasma_energy_over_polarisations_eV": 6.76, "polarisation_of_plasmon_and_onset": "none, as they are those of the mean ε", "lowest_plasmon_eV": 13.71, "interband_onset_eV": null, "reflectance_percent": {"450 nm": 49, "550 nm": 44, "633 nm": 56, "650 nm": 60}, "permittivity_at_633_nm": {"ε1": -5.2, "ε2": 10}, "dip_in_reflectance": {"wavelength_nm": 540, "reflectance_percent": 44}, "interband_ε2": {"0.5 eV": 96, "0.75 eV": 42, "1 eV": 25, "1.25 eV": 18, "1.5 eV": 14, "2 eV": 9.7, "3 eV": 18, "5 eV": 18}, "plasmonic_quality_−ε1/ε2_at_633_nm": 0.51, "colour_CIELAB": {"L*": 73, "a*": 8, "b*": -3, "C*": 9}, "sunlight_absorbed_by_an_opaque_piece_percent": 32, "daylight_through_a_10_nm_film_percent": 35, "width_of_hyperbolic_range_eV": 0.0, "absorption_of_a_small_sphere_in_water_um2_per_um3": {"400 to 700 nm": 16, "700 to 1350 nm": 3.7}, "mean_interband_ε2_from_800_to_2500_nm": 32}, "structure": {"cell": {"a": 4.658, "c": 3.28}, "sites": [["Ti", "1a", 0, 0, 0], ["Ta", "1c", 0.5, 0.5, 0], ["Nb", "2e", 0, 0.5, 0.5]], "relaxed_in": "r²SCAN", "starting_structure": "a calculated one from the Alexandria database"}, "ground_state": {"method": "r²SCAN", "program": "dft", "energy_above_hull_meV_per_atom": 53, "magnetic_order": "antiferromagnetic", "kind_of_order_is_decided_in_this_method": false}, "notes_on_the_results": {"notes": ["The free electrons' plasma energy is 6.82 eV (6.8 across c and 6.9 along c). The mean ε₁ first rises through zero at 2.17 eV, but with an ε₂ of 11 that is too damped to count as a plasmon. The lowest zero that is sharp, or has little loss, is the plasmon at 13.71 eV.", "Up to 8 eV, the mean ε₂ of the transitions between bands has local peaks of 18 at 2.9 eV and 23 at 4.6 eV. It is already over 1 at 0.3 eV, the lowest energy that is looked at, so no onset is given. A clear window, in which it stays under 1 just above the plasmon, is looked for only where the plasmon lies under 5 eV.", "Between 0.5 and 5 eV, a small sphere of it in water absorbs with its most prominent peak at 2.02 eV, where its cross-section for each volume is 21 μm² per μm³ and ε is −3.4 + 10i. By 5 eV that cross-section has risen further, to 27. The sphere's plasmon needs ε₁ near −3.5 and a small ε₂.", "From 3.12 eV to 3.64 eV, ε₁ is negative for one polarisation and positive for another. But to count as hyperbolic it has to be larger in size than ε₂ in both, and no such range is 0.05 eV wide. Within that stretch it comes nearest at 3.50 eV, where ε is 0.56 + 15i across c and −0.58 + 15i along c.", "The remaining notes are on the crystal's structure and ground state.", "The magnetic order is undecided, since the runs disagree on how the lowest states rank. DFT often gives a metal weak moments that the real one lacks, so this one's may not be real."]}, "run_times": {"this_property": ["r²SCAN single point with independent-particle optics (8 atoms, 1,372 k-points, 139 bands, k·p interpolation between the k-points, spin-polarised): 2.0 min on 16 vCPUs (Intel Xeon)."]}}